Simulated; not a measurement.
{"formula": "Ba3WN4", "space_group": "Pnma", "property": "refractive index and optical absorption", "method": {"name": "r²SCAN by independent particles, moved to HSE06's gap, without excitons, local fields, phonons or spin–orbit coupling", "program": "dft", "known_error": "In our tests on 54 crystals with direct gaps over 1.2 eV, it missed the refractive index measured below the gap by 3% on average, while Abbe numbers were about a quarter too high, and absorption near the edge was often only half the measured."}, "notes": ["If p, d or f levels of W form a band edge, spin–orbit coupling mixes them, which can brighten a weak or forbidden transition, though not one that parity forbids, and can shrink the spread between polarisations.", "The onsets share the error of HSE06's gap. In our tests on 150 semiconductors to which it gave 1 to 4 eV, HSE06 missed the measured gap by 0.3 eV on average, and was up to about 1 eV too narrow in ionic ones.", "The remaining notes are on the crystal's structure and ground state.", "The gap in r²SCAN is typically 20 to 30% too narrow, by our tests."], "structure": {"cell": {"a": 8.135, "b": 9.12, "c": 8.574}, "sites": [["Ba", "4c", 0.1744, 0.25, 0.0331], ["Ba", "8d", 0.0403, 0.5296, 0.2748], ["W", "4c", 0.2218, 0.25, 0.5136], ["N", "4c", 0.0055, 0.25, 0.4382], ["N", "4c", 0.2147, 0.25, 0.7337], ["N", "8d", 0.1735, 0.5766, 0.9532]], "relaxed_in": "r²SCAN", "starting_structure": "a calculated one from the Alexandria database"}, "values": {"refractive_index_at_long_wavelengths": 2.39, "electronic_permittivity": 5.71, "refractive_index_at_589_nm": 2.52, "refractive_index_at_589_nm_by_polarisation": {"along a": 2.51, "along b": 2.51, "along c": 2.53}, "birefringence_at_long_wavelengths": 0.014, "birefringence_at_589_nm": 0.02, "abbe_number": 14, "onset_of_direct_absorption_at_1_per_μm_eV": 3.4, "onset_above_band_gap_eV": 0.29, "onset_of_direct_absorption_at_10_per_μm_eV": 3.69, "direct_absorption_at_589_nm_per_μm": 0, "efficiency_of_an_ideal_solar_cell_0.5_μm_thick_by_direct_absorption_percent": 1.7}, "ground_state": {"method": "r²SCAN", "program": "dft", "energy_above_hull_meV_per_atom": 28, "magnetic_order": "none"}, "notes_on_the_results": {"notes": ["Every transition is moved up by 0.64 eV, which makes the least direct gap 3.14 eV, as in HSE06. The band gap in HSE06 is 3.11 eV, and without phonons nothing is absorbed between the two.", "The transition across r²SCAN's least direct gap, at Γ, is forbidden or nearly so: its Kane energy 2|p|²/m is under 0.01 eV. The first transition at that point whose mean Kane energy is 1 eV or more lies 0.65 eV higher.", "Some polarisation reaches 1 per μm at 3.37 eV, and at 3.52 eV all of them do, a spread of 0.15 eV. By axis, it is first reached at 3.40 eV along a, 3.52 eV along b and 3.37 eV along c.", "Up to 10 eV, the mean ε₂, smoothed by 0.1 eV, has a peak of 7.2 at 7.3 eV.", "Sunlight (AM1.5G) offers 1.3 mA/cm² above the band gap of 3.11 eV, of which a film 500 nm thick on a mirror, with no reflection at its front, absorbs 0.7. With only the radiative loss of a perfect absorber with that gap, a film's efficiency would be 1.7%.", "The remaining notes are on the crystal's structure and ground state.", "The crystal lies 28 meV per atom above another structure of this formula, one from the Materials Project in space group Pbca."]}, "run_times": {"this_property": ["HSE06 single point with band energies (32 atoms, 3×3×3 k-mesh, bands at 8 k-points): 59 s on 32 vCPUs (Intel Xeon).", "r²SCAN single point with independent-particle optics (32 atoms, 36 k-points, 330 bands, k·p interpolation between the k-points): 3.0 min on 4 vCPUs (Intel Xeon).", "r²SCAN single point with independent-particle optics (32 atoms, 36 k-points, 1 k-point for the optics, 131 empty bands): 26 s on 16 vCPUs (AMD EPYC).", "Together these used 50 vCPU-minutes."]}}